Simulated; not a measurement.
{"property": "formation energy and charge levels of a defect in a 2D semiconductor or insulator", "host": "monolayer GeSe (puckered)", "formula": "GeSe", "defect": "an adatom of Hf", "symbol": "Hf_ad", "series": ["Adatoms on monolayer GeSe, with what is put in changing", "Monolayers with Hf as an adatom, with the host changing"], "method": "Plane-wave PAW DFT in our DFT code, on a free-standing monolayer that repeats only in its plane, with no symmetry and no vibrations. r²SCAN+rVV10 made 125 rough relaxations in a cell of 48 sites at one k-point, from different sites, remade bonds, random moves and net spins, and from the lowest neutral shapes among 120 relaxations in a learned potential. The search had no starts from the learned potential PET-MAD. In 3,051 other cases its starts gave a neutral form over 0.1 eV (4% of a typical gap) below the other first starts' in 1.0%, and such a form of another defect in 2.4%. That test covered only neutral states. r²SCAN+rVV10 relaxed the lowest few at each charge in the main cell of 100 sites at Γ, and HSE06, which has no dispersion here, relaxed the lowest few of those, and each charge's shape at the next. r²SCAN+rVV10 also tried HSE06's lowest. rev-vdW-DF2 relaxed only r²SCAN+rVV10's lowest, or failing that HSE06's. Each of these three functionals has its own lattice, which is held. Forces were brought under 0.025 eV/Å. The charges from −2 to +2 were tried. The screened hybrid is a single point on HSE06's structure. It is r²SCAN with a share of exact exchange that follows the sheet's calculated screening, from 8% at short range to 100% at long range. Spin–orbit coupling is only in the values that name it, which are single points with any moment along the normal. Each listed charge's lowest state in the main cell was tested by our DFT code's search for lower electronic states. A charged cell is corrected to a lone defect by our own form of the dielectric-slab correction (after Komsa and others, Phys. Rev. X 4, 031044), with r²SCAN+rVV10's static polarisabilities and the far atoms' potentials. The large cell has 196 sites.", "lab_check_and_known_error": "This kind missed its lab check for levels, sites and ionisation energies, and passed it for the type of doping. The levels were measured by tunnelling in Mo and W dichalcogenides on substrates, while these sheets are free, and are themselves uncertain by 0.1 to 0.35 eV. With spin–orbit shifts added, HSE06's one-electron levels missed 21 measured depths by 0.30 eV on average (14% of the gap, against a mark of 10%), mostly by being shallower, and ordered 87% of clearly different pairs rightly. Its charge transition levels missed 12 by 0.29 eV (15%), the screened hybrid's by 0.27 (14%), and both ordered only 55% rightly. HSE06 had the measured type of doping in 24 of 26 cases, and the site, shape or spin in 10 of 14, some of them measured on thicker crystals, and two hosts' ionisation energies missed by 3% on average. Before doubtful measurements were set aside those were 25 of 29, 10 of 15 and, for three hosts, 6%. No formation energy was checked against a measurement. In r²SCAN+rVV10, and mostly in Mo and W dichalcogenides, a cell about twice as large moved formation energies and levels by 0.02 eV on average (under 1% of the mean energy or gap), though a shallow carrier's can move by 0.2. In that functional VASP repeated 49 formation energies to 0.02 eV on average (0.7% of their mean size), and 99 levels to under 0.01 eV (0.3% of the gap). In 59 cases from across this kind, a search with three times the starts found an HSE06 state that was over 0.1 eV lower (4% of a typical gap) at 10 of 195 charges, by up to 0.85 eV, though at none in a Mo or W dichalcogenide.", "definitions": "A defect counts as named while its guests stay near their sites and no other atom leaves its own by most of a bond. Other defects of the same atoms, such as swaps, weren't searched in full. Charge transition levels are thermodynamic, between the lowest shapes and spins found at each charge, and include the weakly screened energy of charging a sheet in vacuum. Of the band gaps, only the screened hybrid's and G₀W₀'s have that energy too, so a level just beyond another method's edge (a negative depth) can be inside a free sheet's gap. The screened hybrid's depths can be a few tenths of an eV too large, as its gap is mostly wider than G₀W₀'s and lacks spin–orbit coupling. A substrate or a dielectric would narrow the gap, and make donors and acceptors shallower. A carrier spreads over the cell if its mean weight on the outer half of the atoms is over 60% of that on all. A charge that is only such a carrier isn't counted, and a method that doesn't hold a charge has no value for its levels. A defect that is positive at mid-gap acts as a donor, and one that is negative as an acceptor, while a neutral one may still be a deep trap. There two charges are given where a level lies within 0.1 eV, and a neutral defect's spread carrier counts as given up. The screening length is 2π times the in-plane polarisability. One-electron levels are Kohn–Sham eigenvalues above that method's valence band, aligned by the far atoms with no charge correction. They're among the ten bands on either side of the last filled one, less those that spread over the cell. Without spin or spin–orbit coupling each holds two electrons. HSE06's solid reservoirs have r²SCAN+rVV10's cells, which are scaled to its own minimum unless they hold layers, chains or molecules. In a limit that is rich in one of the host's elements, the monolayer sets the other's, and no further compound is considered. A method in which the monolayer is unstable against its elements has no such limits. Heights count from the bent sheet, and nearest atoms are in Å from the defect's middle, with z along the normal. Moments are Hirshfeld's. A small v is a vacancy.", "notes": ["In HSE06 and r²SCAN+rVV10 neutral Hf_ad is metastable, since the same atoms are lower as another defect, which is described at the end. No barrier between them was calculated, and no other neutral value is of that form.", "Hf_ad(-1) is counted, in r²SCAN+rVV10 and the runs that start from it, with a net spin of 1 μB.", "Hf_ad(-1) has another spin within 0.05 eV in HSE06, so its spin is undecided.", "In HSE06 the level to the charge -2 lies well inside the conduction band, and isn't listed.", "In HSE06 the charge -1 is stable over less than 0.15 eV, which is within the method's error."], "host_values": {"lattice_constants_Å": {"HSE06": [3.798, 4.605], "r²SCAN+rVV10": [3.765, 4.633], "rev-vdW-DF2": [3.96, 4.285]}, "bonds_in_HSE06_Å": {"Ge–Se": [2.52, 2.57]}, "band_gap_eV": {"HSE06": 1.91, "screened hybrid": 2.65, "r²SCAN+rVV10": 1.61, "rev-vdW-DF2": 1.19, "r²SCAN+rVV10 with spin–orbit coupling": 1.57, "G₀W₀ from r²SCAN, on HSE06's structure": 2.65}, "valence_band_from_the_vacuum_eV": {"HSE06": -5.12, "screened hybrid": -5.51, "r²SCAN+rVV10": -4.99, "rev-vdW-DF2": -4.71, "r²SCAN+rVV10 with spin–orbit coupling": -4.97}, "static_screening_length_in_r²SCAN+rVV10_Å": 46.0, "carriers_trapped_by_the_perfect_sheet": {"about": "In the same cells and methods, the sheet with no defect was searched for a pair of holes or of electrons that traps itself, from joined atoms and broken bonds, and in HSE06 for a single carrier, from a few distortions. A positive depth means that they are lower trapped than in the band, and a negative one that the state is metastable. No barrier to trapping was calculated, and none of this was checked against a measurement.", "states": [{"carriers": "an electron", "structure_in_HSE06": "No bond is made or broken. The largest moment is 0.23 μB, on Ge.", "transition": "(0/-1)", "below_the_conduction_band_eV": {"HSE06": -0.34, "screened hybrid": 0.04}}, {"carriers": "two electrons", "structure_in_HSE06": "Of the host's atoms, these have drawn together: Ge–Ge from 3.94 to 2.61 Å, Ge–Se from 3.45 to 2.61 Å and Ge–Se from 3.45 to 2.74 Å. Of the host's atoms, these have drawn apart: Ge–Se from 2.57 to 3.12 Å, Ge–Se from 2.57 to 3.16 Å and Ge–Se from 2.57 to 3.47 Å. The sheet bends by 0.3 Å across the cell.", "transition": "(0/-2)", "below_the_conduction_band_eV": {"HSE06": -0.17, "screened hybrid": 0.22, "r²SCAN+rVV10": -0.33}}]}, "formation_energy_eV_per_formula_unit": {"HSE06": -0.36, "r²SCAN+rVV10": -0.17, "rev-vdW-DF2": -0.29}}, "formation_energy_when_neutral_eV": {"caution": "Some of these results are doubtful; see the notes after them.", "from hcp Hf": {"HSE06": 2.87, "r²SCAN+rVV10": 2.89, "rev-vdW-DF2": 3.22, "r²SCAN+rVV10 in the large cell": 2.91}, "notes_on_the_results": {"caution": ["In HSE06 the neutral adatom has moved one of the sheet's atoms 1.3 Å off its site, so this isn't a plain adatom's value. At the charge 0 the same atoms were 2.9 eV lower as another defect, in HSE06, which isn't counted."]}}, "energy_released_as_the_free_neutral_atom_joins_the_sheet_eV": {"HSE06": 3.24, "r²SCAN+rVV10": 3.8, "rev-vdW-DF2": 3.26, "r²SCAN+rVV10 in the large cell": 3.78}, "charge_with_the_Fermi_level_at_mid_gap": {"HSE06": "+1 or 0", "screened hybrid": "+1 or 0", "r²SCAN+rVV10": "0", "rev-vdW-DF2": "0"}, "charges_stable_within_the_gap": {"HSE06": [1, 0, -1], "screened hybrid": [1, 0, -1]}, "charge_transition_levels": [{"transition": "(+2/+1)", "caution": "Some of these results are doubtful; see the notes after them.", "from_the_vacuum_eV": {"HSE06": -5.55, "screened hybrid": -5.7, "r²SCAN+rVV10": -5.64, "rev-vdW-DF2": -5.29, "r²SCAN+rVV10 with spin–orbit coupling": -5.65, "r²SCAN+rVV10 in the large cell": -5.64}, "above_the_valence_band_eV": {"HSE06": -0.44, "screened hybrid": -0.19, "r²SCAN+rVV10": -0.65, "rev-vdW-DF2": -0.58, "r²SCAN+rVV10 with spin–orbit coupling": -0.68, "r²SCAN+rVV10 in the large cell": -0.66}, "below_the_conduction_band_eV": {"HSE06": 2.34, "screened hybrid": 2.84, "r²SCAN+rVV10": 2.26, "rev-vdW-DF2": 1.77, "r²SCAN+rVV10 with spin–orbit coupling": 2.25, "r²SCAN+rVV10 in the large cell": 2.26}, "notes_on_the_results": {"caution": ["At the charge +2 the same atoms were 0.7 eV lower as another defect, in r²SCAN+rVV10, which isn't counted."]}}, {"transition": "(+1/0)", "caution": "Some of these results are doubtful; see the notes after them.", "from_the_vacuum_eV": {"HSE06": -4.15, "screened hybrid": -4.26, "r²SCAN+rVV10": -4.32, "rev-vdW-DF2": -4.27, "r²SCAN+rVV10 with spin–orbit coupling": -4.32, "r²SCAN+rVV10 in the large cell": -4.31}, "above_the_valence_band_eV": {"HSE06": 0.96, "screened hybrid": 1.26, "r²SCAN+rVV10": 0.67, "rev-vdW-DF2": 0.45, "r²SCAN+rVV10 with spin–orbit coupling": 0.65, "r²SCAN+rVV10 in the large cell": 0.67}, "below_the_conduction_band_eV": {"HSE06": 0.94, "screened hybrid": 1.4, "r²SCAN+rVV10": 0.94, "rev-vdW-DF2": 0.74, "r²SCAN+rVV10 with spin–orbit coupling": 0.92, "r²SCAN+rVV10 in the large cell": 0.93}, "notes_on_the_results": {"caution": ["In HSE06 the neutral adatom has moved one of the sheet's atoms 1.3 Å off its site, so this isn't a plain adatom's value. At the charge 0 the same atoms were 2.9 eV lower as another defect, in HSE06, which isn't counted."]}}, {"transition": "(0/-1)", "caution": "Some of these results are doubtful; see the notes after them.", "from_the_vacuum_eV": {"HSE06": -3.33, "screened hybrid": -3.42, "r²SCAN+rVV10": -3.42, "rev-vdW-DF2": -3.67, "r²SCAN+rVV10 with spin–orbit coupling": -3.43, "r²SCAN+rVV10 in the large cell": -3.43}, "above_the_valence_band_eV": {"HSE06": 1.78, "screened hybrid": 2.09, "r²SCAN+rVV10": 1.56, "rev-vdW-DF2": 1.04, "r²SCAN+rVV10 with spin–orbit coupling": 1.54, "r²SCAN+rVV10 in the large cell": 1.55}, "below_the_conduction_band_eV": {"HSE06": 0.12, "screened hybrid": 0.56, "r²SCAN+rVV10": 0.04, "rev-vdW-DF2": 0.15, "r²SCAN+rVV10 with spin–orbit coupling": 0.02, "r²SCAN+rVV10 in the large cell": 0.05}, "notes_on_the_results": {"caution": ["In HSE06 the neutral adatom has moved one of the sheet's atoms 1.3 Å off its site, so this level may join two forms. At the charge -1, r²SCAN+rVV10 has another shape or spin than HSE06, and rev-vdW-DF2 starts from that. At the charge 0 the same atoms were 2.9 eV lower as another defect, in HSE06, which isn't counted. At the charge -1 the same atoms were 1.7 eV lower as another defect, in r²SCAN+rVV10's rough search, which isn't counted."]}}], "agreement_of_the_methods": "HSE06, r²SCAN+rVV10 and rev-vdW-DF2 agree on the sign of the formation energy from the elements, and span 0.35 eV, or 11% of the largest. HSE06, screened hybrid, r²SCAN+rVV10 and rev-vdW-DF2 agree on its charge at mid-gap, though a level lies close to there. From the vacuum, the 4 functionals' (+2/+1) levels span 0.41 eV, or 21% of HSE06's gap. From the vacuum, the 4 functionals' (+1/0) levels span 0.17 eV, or 9% of HSE06's gap. From the vacuum, the 4 functionals' (0/-1) levels span 0.34 eV, or 18% of HSE06's gap.", "states": [{"charge": 2, "method": "HSE06", "net_spin_μB": 0, "structure": "One Ge lies 0.29 Å outwards and 1.23 Å sideways from a site of Ge, with 2 Se at 2.50 and 2.55 Å, 1 Ge at 2.77 Å and 1 Hf at 2.80 Å. From it, that site's other neighbours are 1 Se at 3.90 Å. One Hf lies 1.16 Å beyond the sheet's outer plane of atoms, bridging two atoms, with 2 Se at 2.41 and 2.49 Å and 2 Ge at 2.80 Å. Of the host's atoms, these have drawn apart: Ge–Se from 2.57 to 3.35 Å. The sheet bends by 0.3 Å across the cell.", "Bader_charges_e": ["Ge +0.22", "Hf +1.67"], "one_electron_levels_in_the_gap_eV": {"HSE06": ["1.06: up, empty, 63% on Hf, 22% on Ge, 15% on Se", "1.17: up, empty, 62% on Hf, 21% on Ge, 17% on Se", "1.41: up, empty, 49% on Ge, 27% on Se, 24% on Hf", "1.55: up, empty, 48% on Hf, 28% on Ge, 24% on Se", "1.76: up, empty, 53% on Ge, 33% on Se, 14% on Hf", "1.87: up, empty, 47% on Ge, 30% on Se, 23% on Hf", "1.06: down, empty, 63% on Hf, 22% on Ge, 15% on Se", "1.17: down, empty, 62% on Hf, 21% on Ge, 17% on Se", "1.41: down, empty, 49% on Ge, 27% on Se, 24% on Hf", "1.55: down, empty, 48% on Hf, 28% on Ge, 24% on Se", "1.76: down, empty, 53% on Ge, 33% on Se, 14% on Hf", "1.87: down, empty, 47% on Ge, 30% on Se, 23% on Hf"], "r²SCAN+rVV10 with spin–orbit coupling": ["0.57 (×2): empty", "0.88 (×2): empty", "0.99 (×2): empty", "1.16 (×2): empty", "1.42 (×2): empty", "1.53 (×2): empty"]}, "charge_correction_eV": 2.6, "nearest_atoms": ["Ge 0.83 0.81 1.76", "Hf -0.44 -1.56 2.54", "Se -0.19 1.29 -0.47", "Se -2.52 -1.15 1.41", "Se 1.68 -1.53 1.23", "Ge 3.56 1.23 1.48", "Ge -0.44 -3.97 1.09", "Se 1.57 3.89 1.30", "Se -2.24 3.72 1.50", "Ge -2.10 3.01 -0.88", "Ge 1.44 3.17 -1.12", "Se 3.37 1.52 -0.96", "Ge -2.36 -1.51 -1.16"], "next_states_found": [{"higher_by_eV": {"HSE06": 0.16}, "net_spin_μB": 0, "structure": "One Hf lies 1.13 Å beyond the sheet's outer plane of atoms, in a hollow, with 2 Se at 2.50 and 2.69 Å and 2 Ge at 2.55 Å. Of the host's atoms, these have drawn apart: Ge–Se from 2.57 to 3.25 Å and Ge–Se from 2.57 to 3.27 Å. The sheet bends by 0.6 Å across the cell."}, {"higher_by_eV": {"HSE06": 0.18}, "net_spin_μB": 2, "structure": "One Ge lies 0.30 Å outwards and 1.23 Å sideways from a site of Ge, with 2 Se at 2.49 and 2.64 Å, 1 Ge at 2.82 Å and 1 Hf at 2.90 Å. From it, that site's other neighbours are 1 Se at 3.95 Å. One Hf lies 1.09 Å beyond the sheet's outer plane of atoms, with 2 Se at 2.48 and 2.51 Å and 2 Ge at 2.78 and 2.90 Å. Of the host's atoms, these have drawn apart: Ge–Se from 2.57 to 3.22 Å. The sheet bends by 0.2 Å across the cell."}]}, {"charge": 1, "method": "HSE06", "net_spin_μB": 1, "structure": "One Ge lies 0.25 Å outwards and 1.26 Å sideways from a site of Ge, with 2 Se at 2.51 and 2.58 Å, 1 Ge at 2.71 Å and 1 Hf at 2.79 Å. From it, that site's other neighbours are 1 Se at 4.05 Å. One Hf lies 1.06 Å beyond the sheet's outer plane of atoms, with 2 Se at 2.48 and 2.54 Å and 2 Ge at 2.79 and 2.82 Å. Of the host's atoms, these have drawn apart: Ge–Se from 2.57 to 3.29 Å. The sheet bends by 0.4 Å across the cell.", "largest_moments_μB": ["Hf 0.87"], "Bader_charges_e": ["Ge +0.16", "Hf +1.44"], "one_electron_levels_in_the_gap_eV": {"HSE06": ["0.26: up, filled, 75% on Hf, 14% on Se, 11% on Ge", "1.56: up, empty, 43% on Hf, 35% on Ge, 22% on Se", "1.74: up, empty, 56% on Ge, 29% on Se, 15% on Hf", "1.73 (×2): down, empty, 51% on Ge, 30% on Se, 20% on Hf", "1.86: down, empty, 60% on Ge, 33% on Se, 7% on Hf"], "r²SCAN+rVV10 with spin–orbit coupling": ["0.27: filled", "1.11: empty", "1.26: empty", "1.31: empty", "1.35: empty", "1.46 (×2): empty", "1.55: empty"]}, "charge_correction_eV": 0.64, "nearest_atoms": ["Ge 0.87 0.78 1.85", "Hf -0.48 -1.53 2.61", "Se -0.15 1.22 -0.40", "Se -2.70 -1.11 1.56", "Se 1.83 -1.60 1.57", "Ge 3.53 1.22 1.62", "Ge -0.41 -4.04 1.33", "Se 1.58 3.89 1.34", "Ge -2.10 2.91 -0.79", "Se -2.25 3.71 1.55", "Ge -2.37 -1.49 -0.94", "Se 3.41 1.50 -0.84", "Ge 1.47 3.10 -1.07", "Ge 1.59 -1.71 -0.97"]}, {"charge": 0, "method": "HSE06", "net_spin_μB": 2, "structure": "One Ge lies 0.29 Å outwards and 1.23 Å sideways from a site of Ge, with 2 Se at 2.54 Å, 1 Ge at 2.68 Å and 1 Hf at 2.86 Å. From it, that site's other neighbours are 1 Se at 3.91 Å. One Hf lies 1.28 Å beyond the sheet's outer plane of atoms, with 2 Se at 2.50 and 2.55 Å and 2 Ge at 2.74 and 2.86 Å. Of the host's atoms, these have drawn apart: Ge–Se from 2.57 to 3.36 Å. The sheet bends by 0.3 Å across the cell.", "largest_moments_μB": ["Hf 1.25", "Ge 0.19", "Ge 0.08", "Se 0.05", "Ge 0.05"], "Bader_charges_e": ["Ge +0.17", "Hf +1.21"], "one_electron_levels_in_the_gap_eV": {"HSE06": ["0.63: up, filled, 57% on Hf, 27% on Ge, 16% on Se", "1.03: up, filled, 50% on Hf, 31% on Ge, 19% on Se", "1.81: up, empty, 48% on Ge, 27% on Hf, 25% on Se", "0.10: down, filled, 49% on Ge, 45% on Se, 6% on Hf", "1.78: down, empty, 58% on Ge, 27% on Se, 15% on Hf"], "r²SCAN+rVV10 with spin–orbit coupling": ["0.08: filled", "0.58: filled", "0.87: filled", "1.37: empty", "1.40: empty", "1.53: empty"]}, "nearest_atoms": ["Ge 0.87 0.78 1.78", "Hf -0.51 -1.58 2.65", "Se -0.13 1.32 -0.49", "Se -2.48 -1.15 1.16", "Se 1.69 -1.60 1.37", "Ge 3.51 1.22 1.56", "Ge -0.41 -3.93 1.25", "Se 1.63 3.92 1.31", "Se -2.22 3.75 1.49", "Ge -2.08 2.97 -0.87", "Se 3.44 1.56 -0.89", "Ge 1.50 3.17 -1.11"]}, {"charge": -1, "method": "HSE06", "net_spin_μB": 3, "structure": "One Hf lies 1.35 Å beyond the sheet's outer plane of atoms, in a hollow, with 2 Se at 2.56 and 2.59 Å and 2 Ge at 2.72 and 2.74 Å. Of the host's atoms, these have drawn together: Ge–Ge from 3.80 to 2.56 Å. Of the host's atoms, these have drawn apart: Ge–Se from 2.57 to 3.36 Å and Ge–Se from 2.57 to 3.74 Å. The sheet bends by 0.4 Å across the cell.", "largest_moments_μB": ["Hf 1.63", "Ge 0.24", "Ge 0.17", "Ge 0.16", "Ge 0.08", "Ge 0.08", "Se 0.07"], "Bader_charges_e": ["Hf +1.04"], "one_electron_levels_in_the_gap_eV": {"HSE06": ["0.85: up, filled, 53% on Hf, 31% on Ge, 15% on Se", "1.04: up, filled, 60% on Hf, 21% on Ge, 18% on Se", "1.08: up, filled, 46% on Ge, 27% on Hf, 26% on Se", "0.09: down, filled, 51% on Ge, 43% on Se, 5% on Hf", "1.82: down, empty, 61% on Ge, 26% on Se, 13% on Hf"], "r²SCAN+rVV10 with spin–orbit coupling": ["0.13 (×2): filled", "0.86: filled", "0.99: filled", "1.09: filled", "1.55: empty"]}, "charge_correction_eV": 0.6, "nearest_atoms": ["Hf 0.00 0.00 2.79", "Se -2.08 0.28 1.32", "Se 2.17 0.30 1.41", "Ge 0.10 -2.29 1.32", "Ge 0.91 2.45 1.96"], "next_states_found": [{"higher_by_eV": {"HSE06": 0.02}, "net_spin_μB": 1, "structure": "One Hf lies 1.43 Å beyond the sheet's outer plane of atoms, in a hollow, with 2 Se at 2.51 and 2.60 Å and 2 Ge at 2.69 and 2.83 Å. Of the host's atoms, these have drawn together: Ge–Ge from 3.80 to 2.56 Å. Of the host's atoms, these have drawn apart: Ge–Se from 2.57 to 3.36 Å and Ge–Se from 2.57 to 3.53 Å. The sheet bends by 0.3 Å across the cell."}]}], "lowest_neutral_shapes_of_the_search": [{"method": "r²SCAN+rVV10, roughly, in the small cell", "above_the_lowest_eV": 0.0, "net_spin_μB": 2, "structure": "One Ge lies 0.25 Å outwards and 1.12 Å sideways from a site of Ge, with 2 Se at 2.53 and 2.56 Å, 1 Ge at 2.66 Å and 1 Hf at 2.82 Å. From it, that site's other neighbours are 1 Se at 3.78 Å. One Hf lies 1.28 Å beyond the sheet's outer plane of atoms, in a hollow, with 2 Se at 2.49 and 2.53 Å and 2 Ge at 2.72 and 2.82 Å. Of the host's atoms, these have drawn apart: Ge–Se from 2.56 to 3.24 Å."}, {"method": "r²SCAN+rVV10, roughly, in the small cell", "above_the_lowest_eV": 0.04, "net_spin_μB": 2, "structure": "One Ge lies 0.23 Å outwards and 1.22 Å sideways from a site of Ge, with 2 Se at 2.57 and 2.60 Å, 1 Ge at 2.62 Å and 1 Hf at 2.74 Å. From it, that site's other neighbours are 1 Se at 4.06 Å. One Hf lies 1.11 Å beyond the sheet's outer plane of atoms, with 2 Se at 2.51 and 2.53 Å and 2 Ge at 2.75 Å. Of the host's atoms, these have drawn apart: Ge–Se from 2.56 to 3.23 Å."}, {"method": "r²SCAN+rVV10, roughly, in the small cell", "above_the_lowest_eV": 0.16, "net_spin_μB": 0, "structure": "One Se lies 0.92 Å outwards and 0.69 Å sideways from a site of Se, with 2 Ge at 2.47 and 2.54 Å. From it, that site's other neighbours are 1 Ge at 3.39 Å. One Ge lies 0.33 Å outwards and 1.25 Å sideways from a site of Ge, with 2 Se at 2.54 and 2.63 Å and 1 Ge at 2.57 Å. From it, that site's other neighbours are 2 Se at 3.33 and 3.95 Å. One Ge lies 1.52 Å outwards and 1.26 Å sideways from a site of Ge, with 3 Se at 2.47 and 2.54 (×2) Å. One Se lies 0.33 Å inwards and 0.46 Å sideways from a site of Ge, with 1 Hf at 2.51 Å and 2 Ge at 2.54 Å. One Hf lies 0.23 Å outwards and 1.00 Å sideways from a site of Se, with 2 Se at 2.51 and 2.61 Å and 4 Ge at 2.55, 2.81, 2.84 and 3.07 Å. The sheet bends by 0.3 Å across the cell."}, {"method": "r²SCAN+rVV10, roughly, in the small cell", "above_the_lowest_eV": 0.19, "net_spin_μB": 0, "structure": "One Ge lies 1.60 Å outwards and 1.18 Å sideways from a site of Ge, with 3 Se at 2.45, 2.55 and 2.58 Å. One Se lies 0.25 Å inwards and 0.62 Å sideways from a site of Ge, with 1 Hf at 2.51 Å and 2 Ge at 2.55 and 2.59 Å. One Ge lies 0.25 Å outwards and 1.11 Å sideways from a site of Ge, with 2 Se at 2.51 and 2.65 Å and 1 Ge at 2.56 Å. From it, that site's other neighbours are 2 Se at 3.44 and 3.80 Å. One Ge lies 0.60 Å inwards and 1.21 Å sideways from a site of Ge, with 2 Se at 2.42 and 2.46 Å, 1 Ge at 2.65 Å and 1 Hf at 2.65 Å. From it, that site's other neighbours are 1 Se at 3.83 Å. One Se lies 1.05 Å outwards and 0.58 Å sideways from a site of Se, with 2 Ge at 2.45 and 2.51 Å. From it, that site's other neighbours are 1 Ge at 3.77 Å. One Hf lies 0.14 Å outwards and 1.03 Å sideways from a site of Se, with 2 Se at 2.51 and 2.57 Å and 4 Ge at 2.65, 2.67, 2.76 and 2.85 Å. The sheet bends by 0.3 Å across the cell."}], "the_same_neutral_atoms_as_another_defect": {"lower_by_eV": {"HSE06": 2.91, "r²SCAN+rVV10": 2.81}, "method": "HSE06", "net_spin_μB": 0, "structure": "One Se lies 1.47 Å outwards and 0.87 Å sideways from a site of Se, with 1 Ge at 2.38 Å and 1 Hf at 2.57 Å. From it, that site's other neighbours are 2 Ge at 3.80 and 4.36 Å. One Ge lies 1.64 Å outwards and 1.26 Å sideways from a site of Ge, with 2 Se at 2.57 and 2.59 Å and 1 Hf at 2.78 Å. From it, that site's other neighbours are 1 Se at 4.92 Å. One Ge lies 0.63 Å inwards and 0.41 Å sideways from a site of Se, with 2 Se at 2.38 and 2.60 Å, 2 Ge at 2.54 Å and 1 Hf at 3.17 Å. One Hf lies 0.22 Å inwards and 0.74 Å sideways from a site of Ge, with 5 Se at 2.57, 2.62, 2.66 and 2.79 (×2) Å and 3 Ge at 2.78, 3.17 and 3.51 Å. A site of Ge is empty, and around it Se–Se is 3.72 Å, against 3.79 Å in the perfect sheet. The sheet bends by 0.3 Å across the cell."}, "run_times": ["r²SCAN+rVV10 single point in our DFT code (48 atoms): 20 s on 4 vCPUs (AMD EPYC).", "r²SCAN+rVV10 rough relaxations of the search, up to eight in turn, in our DFT code, 25 runs (49 atoms): 96 to 9,168 s each on 4 vCPUs (AMD EPYC 9755).", "relaxations with a learned potential, and not DFT (49 atoms): 12 s on one shared H100.", "r²SCAN+rVV10 single point in our DFT code, 7 runs (100 to 101 atoms): 39 to 307 s each on 16 vCPUs (AMD EPYC, AMD EPYC 9755, Intel Xeon Platinum 8488C).", "r²SCAN+rVV10 relaxation in our DFT code, 17 runs (101 atoms): 251 to 820 s each on 16 vCPUs (AMD EPYC 9755, Intel Xeon 6975P-C).", "HSE06 single point in our DFT code (100 atoms): 10 s on one H200.", "HSE06 relaxation in our DFT code, 24 runs (101 atoms): 15 to 82 s each on one H100.", "r²SCAN+rVV10 search for a lower electronic state in our DFT code, 6 runs (101 atoms): 545 to 1,307 s each on 16 vCPUs (AMD EPYC 9755, Intel Xeon 6975P-C, Intel Xeon Platinum 8259CL).", "HSE06 search for a lower electronic state in our DFT code, 7 runs (101 atoms): 42 to 57 s each on one H100.", "screened hybrid single point in our DFT code (100 atoms): 30 s on one H200.", "screened hybrid single point with a search for a lower electronic state in our DFT code, 5 runs (101 atoms): 53 to 149 s each on one H100.", "rev-vdW-DF2 single point in our DFT code (100 atoms): 35 s on 16 vCPUs (AMD EPYC).", "rev-vdW-DF2 relaxation with a search for a lower electronic state in our DFT code, 5 runs (101 atoms): 263 to 693 s each on 16 vCPUs (AMD EPYC 9755, Intel Xeon 6975P-C).", "r²SCAN+rVV10 spin–orbit single point in our DFT code (100 atoms): 13 s on one H200.", "r²SCAN+rVV10 spin–orbit single point with a search for a lower electronic state in our DFT code, 5 runs (101 atoms): 19 to 62 s each on one H100.", "r²SCAN+rVV10 single point in our DFT code (196 atoms): 13 s on one H100.", "r²SCAN+rVV10 relaxation in our DFT code, 5 runs (197 atoms): 26 to 50 s each on one H100."]}